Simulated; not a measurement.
{"formula": "InAl3P4", "space_group": "P-43m", "property": "a dopant's or impurity's charge states, levels and formation energy", "of": {"defect": "interstitial H"}, "series": ["Guests between the atoms in InAl3P4 (P-43m)", "H between the atoms in different crystals"], "results": {"r²SCAN": {"method": {"name": "r²SCAN supercell at one k-point, searched from several starting structures in PBEsol, corrected for its size, and set against HSE06's band edges, with the energies of the states that are stable or nearly so from a larger supercell of 96 atoms", "program": "VASP 6.6.1 for the supercells and the alignment of the band edges, and our DFT code for the host's permittivities, gap in HSE06 and competing phases, with our own scripts for the search, the relaxations and the size correction", "known_error": "As it's run here, 10 levels of interstitial hydrogen were 0.07 eV from measured ones on average, or 25% of their mean depth, and mostly too deep. The tests of the method as it's run here weren't blind: the calculation, and our rules for which values count, were refined after results on those cases had been seen, though nothing was fitted to them. With earlier builds and no larger supercell, a blind test passed our mark on hydrogen in eight semiconductors, whose depths were 0.07 eV from measured ones on average (17% of the mean depth). Formation energies were checked only for 8 interstitial 3d metals in Si, and were 0.43 eV (16%) from measured ones on average, and mostly too low.", "formation_energies": "They are VASP's, all raised by 0.02 eV, which is our DFT code's difference from it on single points at a charge of +1, each with its own elements. That is because VASP's PAW files here are lighter."}, "values": {"host_band_gap_in_HSE06_eV": 2.4, "stable_charges": [1, -1], "transition_levels": [{"charges": "+1/-1", "above_valence_band_eV": 1.37, "below_conduction_band_eV": 1.03}], "formation_energy_with_fermi_level_at_valence_band_top_eV": {"+1": 0.8, "0": 2.72, "-1": 3.54}, "formation_energy_with_fermi_level_in_mid_gap_eV": 2.0, "growth_for_these_energies": {"favours_the_defect": "most", "chemical_potentials_from_elements_at_0_K_eV": {"H": -0.71}, "in_equilibrium_with": ["H₂ gas at 1000 K and 1 bar"]}}, "bader_charges": {"method": "Bader's partition of r²SCAN's density in our DFT code, on VASP's structures and spins, in units of e. They are usually much smaller than formal charges.", "by_the_cell's_charge": {"+1": {"guest": -0.55, "nearest_neighbours": [{"element": "P", "count": 1, "mean_charge": -0.96, "in_the_perfect_crystal": -1.89}]}, "−1": {"guest": -0.77, "nearest_neighbours": [{"element": "Al", "count": 2, "mean_charge": 2.22, "in_the_perfect_crystal": 2.2}]}}}, "second_code": {"method": "Our DFT code repeated the stable states in r²SCAN as single points on VASP's structures and spins, with its own PAW files and its own energies of the elements. It then searched each for a lower electronic state, with the spin free and the atoms held. The structures, the band edges, any change in a larger supercell and any hydrogen-like estimate are taken from the first calculation, so those aren't checked.", "levels_above_valence_band": {"(+1/−1)": {"VASP_eV": 1.37, "dft_eV": 1.36, "difference_as_percent_of_the_gap": -0.2}}, "formation_energy_from_the_elements_in_mid_gap": {"VASP_eV": 1.27, "dft_eV": 1.29, "difference_as_percent": 1.5}, "search_by_charge": {"+1": "It found no state more than 0.05 eV lower.", "−1": "It found no state more than 0.05 eV lower."}}, "g0w0": {"method": "Our DFT code ran G₀W₀ from r²SCAN, without spin–orbit coupling, on the host's own cell, with a k-mesh of 3×3×3, and on the defect's closed shells, with the supercell's 48 sites and one k-point. A closed shell's quasiparticle gives the level with the atoms held, and our own code corrects that for the cell's size, taking its charge as a point. VASP's energy of the relaxation that follows is added where an electron leaves, and subtracted where one arrives. A level that takes several electrons at once is the mean of its steps. These levels weren't converged in the cell's size or checked against measurements, and a d or f level can depend strongly on the functional from which G₀W₀ starts.", "host's_gap_eV": 2.68, "levels": {"(+1/−1)": {"r²SCAN's_level_as_percent_of_HSE06's_gap": 57, "G₀W₀'s_level_above_its_valence_band_eV": 1.47, "as_percent_of_its_gap": 55, "steps": [{"from_charge": 1, "to_charge": 0, "G₀W₀'s_level_with_the_atoms_held_eV": 2.54, "r²SCAN's_relaxation_energy_eV": 0.41, "change_in_a_larger_supercell_eV": -0.03}, {"from_charge": -1, "to_charge": 0, "G₀W₀'s_level_with_the_atoms_held_eV": 0.3, "r²SCAN's_relaxation_energy_eV": 0.55, "change_in_a_larger_supercell_eV": -0.02}]}}}}, "HSE06": {"method": {"name": "HSE06 supercell at one k-point, with the atoms relaxed from where r²SCAN left them after a search in PBEsol, and corrected for its size, with r²SCAN's changes of energy in a larger supercell of 96 atoms", "program": "Our DFT code, after the semilocal runs in VASP 6.6.1, with our own scripts for the search, the relaxations and the size correction", "known_error": "As it's run here, 10 levels of interstitial hydrogen were 0.06 eV from measured ones on average, or 23% of their mean depth. The tests of the method as it's run here weren't blind: the calculation, and our rules for which values count, were refined after results on those cases had been seen, though nothing was fitted to them. With an earlier build of VASP, no larger supercell and the atoms held, a blind test passed our mark on hydrogen in eight semiconductors, whose depths were 0.09 eV from measured ones on average (20% of the mean depth)."}, "values": {"host_band_gap_eV": 2.4, "stable_charges": [1, -1], "transition_levels": [{"charges": "+1/-1", "above_valence_band_eV": 1.35, "below_conduction_band_eV": 1.06}]}}, "DD-RSH-CAM": {"method": {"name": "DD-RSH-CAM supercell at one k-point, with the atoms relaxed from where r²SCAN left them after a search in PBEsol, and corrected for its size, with r²SCAN's changes of energy in a larger supercell of 96 atoms", "program": "Our DFT code, after the semilocal runs in VASP 6.6.1, with our own scripts for the search, the relaxations and the size correction", "known_error": "As it's run here, 10 levels of interstitial hydrogen were 0.18 eV from measured ones on average, or 67% of their mean depth, and mostly too deep. We count that as a miss. The tests of the method as it's run here weren't blind: the calculation, and our rules for which values count, were refined after results on those cases had been seen, though nothing was fitted to them. With an earlier build of VASP, no larger supercell and the atoms held, a blind test passed our mark on hydrogen in eight semiconductors, whose depths were 0.13 eV from measured ones on average (29% of the mean depth)."}, "values": {"host_band_gap_eV": 2.55, "stable_charges": [1, -1], "transition_levels": [{"charges": "+1/-1", "above_valence_band_eV": 1.44, "below_conduction_band_eV": 1.11}]}}}, "agreement": "The functionals r²SCAN, HSE06 and DD-RSH-CAM agree that this defect can turn positive (a donor level) or negative (an acceptor level), and that it is stable at a charge of +1 and −1. A level counts here however deep it is, and needn't dope the crystal. The one level that can be compared is (+1/−1): r²SCAN, HSE06 and DD-RSH-CAM put it 57%, 56% and 56% of the way up their gaps, and differ by 1% of the gap. These results aren't independent: the hybrids start from r²SCAN's structures and spins, or from each other's, and try no other charge, and r²SCAN takes HSE06's band edges.", "formation_energy_from_the_elements_in_mid_gap": {"about": "The guest comes from its element at 0 K, and any atom that it replaces returns to its own, so no compound limits their chemical potentials. The Fermi level is in the middle of HSE06's gap, and each method has its own lowest charge there. The elements have r²SCAN's structures and magnetic orders in each method, but for weak moments and moves worth under 0.05 eV, and any change that r²SCAN found in a larger supercell is added in each. Unless it's noted otherwise, the r²SCAN and rev-vdW-DF2 values are VASP's, shifted by our DFT code's difference from it on single points in r²SCAN. The HSE06 value comes from the same code and supercells as its levels, with no dispersion forces. The rev-vdW-DF2 value comes from single points in VASP on r²SCAN's structures and spins, at each charge within 0.5 eV of the lowest in r²SCAN. HSE06's and rev-vdW-DF2's formation energies haven't been checked against measurements.", "r²SCAN": {"program": "VASP, shifted towards our DFT code", "charge": 1, "energy_eV": 1.29}, "HSE06": {"program": "our DFT code", "charge": 1, "energy_eV": 1.3, "by_charge_with_fermi_level_at_valence_band_top_eV": {"+1": 0.1, "−1": 2.8}}, "rev-vdW-DF2": {"program": "VASP, shifted towards our DFT code", "charge": 1, "energy_eV": 1.34}, "agreement": {"on_the_sign": "they agree", "spread_eV": 0.05, "spread_as_percent_of_the_mean_size": 4}}, "explaining_quantities": {"about": "These are for the first supercell, and the charges that came out stable, except those whose energy is only an estimate. Each functional relaxes from the last one's structure, and stops once it's predicted to gain under 8 meV more (16 in r²SCAN, after its first step), so distances may be a few hundredths of an Å off its own minimum, or still the last one's. One k-point can split bonds that should be equal, by as much as 6% for a soft centre in a narrow gap, and so a splitting of that size doesn't show a real distortion. A guest's move off its site may be false too. Orbitals are Kohn–Sham ones at the supercell's one k-point, which misses the band edges, and count from that functional's own valence-band top with no correction for the cell's charge, so they aren't transition levels. The nearest atoms needn't all be bonded.", "host_band_edges_on_r²SCAN's_structure_with_the_mean_potentials_aligned": {"r²SCAN": {"valence_band_top_eV": 0.0, "conduction_band_bottom_eV": 2.06}, "HSE06": {"valence_band_top_eV": -0.28, "conduction_band_bottom_eV": 2.12}}, "host_static_permittivity_in_r²SCAN_principal_values": [10.2, 10.2, 10.2], "r²SCAN": {"moments_and_shares": "within VASP's atomic spheres", "by_charge": {"+1": {"nearest_atoms_Å": {"P": [1.41], "In": [2.02], "Al": [2.87, 2.91]}, "largest_move_of_a_host_atom_Å": 0.55, "the_cell's_moment_μB": 0, "highest_filled_orbital": {"eV": -0.47, "percent_on_the_guest": 0}, "lowest_empty_orbital": {"eV": 2.18, "percent_on_the_guest": 2}}, "-1": {"nearest_atoms_Å": {"Al": [1.92, 1.97, 2.38], "In": [2.61]}, "largest_move_of_a_host_atom_Å": 0.36, "the_cell's_moment_μB": 0, "highest_filled_orbital": {"eV": 0.0, "percent_on_the_guest": 28}, "lowest_empty_orbital": {"eV": 2.51, "percent_on_the_guest": 0}}}}, "HSE06": {"moments_and_shares": "Hirshfeld's and Voronoi's, in our DFT code", "by_charge": {"+1": {"nearest_atoms_Å": {"P": [1.44], "In": [2.05], "Al": [2.87, 2.91]}, "largest_move_of_a_host_atom_Å": 0.58, "the_cell's_moment_μB": 0, "highest_filled_orbital": {"eV": -0.51, "percent_on_the_guest": 0}, "lowest_empty_orbital": {"eV": 2.54, "percent_on_the_guest": 5}}, "-1": {"nearest_atoms_Å": {"Al": [1.92, 1.97, 2.39], "In": [2.57]}, "largest_move_of_a_host_atom_Å": 0.39, "the_cell's_moment_μB": 0, "highest_filled_orbital": {"eV": -0.1, "percent_on_the_guest": 26}, "lowest_empty_orbital": {"eV": 2.89, "percent_on_the_guest": 0}}}}, "DD-RSH-CAM": {"moments_and_shares": "Hirshfeld's and Voronoi's, in our DFT code", "by_charge": {"+1": {"nearest_atoms_Å": {"P": [1.43], "In": [2.04], "Al": [2.87, 2.91]}, "largest_move_of_a_host_atom_Å": 0.58, "the_cell's_moment_μB": 0, "highest_filled_orbital": {"eV": -0.51, "percent_on_the_guest": 0}, "lowest_empty_orbital": {"eV": 2.72, "percent_on_the_guest": 4}}, "-1": {"nearest_atoms_Å": {"Al": [1.9, 1.95, 2.44], "In": [2.57]}, "largest_move_of_a_host_atom_Å": 0.39, "the_cell's_moment_μB": 0, "highest_filled_orbital": {"eV": -0.11, "percent_on_the_guest": 25}, "lowest_empty_orbital": {"eV": 3.05, "percent_on_the_guest": 0}}}}}, "structure": {"host": {"relaxed_in": "r²SCAN", "relaxed_by": "our DFT code", "cell": {"a": 5.579}, "sites": [["In", "1a", 0, 0, 0], ["Al", "3c", 0, 0.5, 0.5], ["P", "4e", 0.261, 0.261, 0.261]], "starting_structure": "an ordered model of a disordered alloy, made by putting other elements into a structure from the Materials Project or the Crystallography Open Database and relaxing it with the learned potential PET-OMat"}, "defect_in_r²SCAN": {"supercell_vectors_Å": [[-5.579, -5.579, 5.579], [-5.579, 5.579, 5.579], [-5.579, 0.0, -11.159]], "the_16_nearest_atoms_from_the_guest_by_charge_Å": {"+1": [["P", 0.93, 0.97, 0.42], ["In", -0.92, -0.88, -1.57], ["Al", 2.24, -0.6, 1.68], ["Al", -0.65, 2.29, 1.67], ["P", -2.11, -2.06, 0.26], ["Al", 2.17, 2.21, -1.27], ["P", 0.89, -2.08, -2.72], ["P", -2.12, 0.92, -2.72], ["P", 0.83, -2.04, 2.93], ["P", -2.09, 0.87, 2.93], ["Al", -0.6, -3.38, 1.58], ["Al", -3.42, -0.56, 1.57], ["P", 3.5, -2.02, 0.26], ["P", -2.07, 3.54, 0.24], ["Al", 2.17, -3.38, -1.18], ["Al", -3.43, 2.22, -1.2]], "-1": [["Al", 1.18, 0.99, 1.14], ["Al", -1.17, 1.01, -1.22], ["Al", -1.3, -1.52, 1.28], ["In", 1.44, -1.63, -1.45], ["P", -0.04, 2.67, 0.02], ["P", -0.06, -0.17, 2.78], ["P", -2.79, -0.17, 0.04], ["P", 2.92, -0.19, -0.01], ["P", 0.0, -0.18, -2.92], ["P", -0.02, -3.08, 0.0], ["Al", -1.39, 4.02, 1.37], ["In", 1.47, 4.0, -1.49], ["P", 2.8, 2.41, 2.6], ["P", -2.68, 2.49, 2.67], ["P", -2.62, 2.41, -2.82], ["Al", -4.19, 1.19, 1.36]]}}}, "notes": {"on all the methods": ["Charges from +1 to −1 were calculated, in a supercell of 48 atoms whose images lie 9.7 Å apart. There, at one mean-value k-point, away from Γ, VASP relaxed 53 defect structures with PBEsol, and then, with r²SCAN, the best at each charge that the defect held. A relaxation stops, often at its first step in the second functional, once it is predicted to gain under 4 meV more in the first or 8 meV in the second (16 after its first step), and that gain is counted. One that runs out of steps may have up to 50 meV left. The size correction (after Kumagai and Oba) uses a static permittivity of 10.2. Of the structures in PBEsol, 32 began from random places, at charges of +1 and −1. An earlier best structure at each such charge was also relaxed further in PBEsol, towards a tolerance of 0.2 meV. Where PBEsol left other forms near the best there, the lowest few were relaxed in r²SCAN too. Last, six in PBEsol began from the best structure of a nearby charge. That stage found no clearly lower state that is counted. Since the first supercell's size can decide between close structures, four more of them, at charges of +1 and −1, were relaxed in r²SCAN in a larger one too. No clearly lower state came of that.", "Only its likeliest places and some random ones were calculated, so a lower one may have been missed.", "Only the nearest neighbours are listed, so longer bonds may be left out.", "Every value leaves out spin–orbit coupling, which in r²SCAN narrows the host's gap by 0.04 eV (2%).", "The host was relaxed with its symmetry kept. On a coarser k-mesh that both codes took, VASP's gap with the supercell's PAW files differs from our DFT code's in HSE06 by +0.001 eV (+0.1%), and in DD-RSH-CAM by +0.004 eV (+0.1%).", "DD-RSH-CAM's share of exact exchange comes from the electronic permittivity in r²SCAN, and wasn't made self-consistent. Fitted to the screening in the random-phase approximation on r²SCAN's bands, its inverse range is 1.23 Å⁻¹.", "The search can still miss a lower structure. In 91 settled defects of a random sample, twelve further random starting structures at each charge that they held lowered the least energy at some Fermi level by over 0.1 eV in 11, in r²SCAN's first supercell. The median of those falls was 0.4 eV (17% of the gap), and the largest 1.9 eV. Counting unstable charges too, 27 of 424 states fell by over 0.1 eV. This record's search had one more round than was tested there, and how often that still misses a structure wasn't measured.", "To scale any error here, 0.1 eV is 4.2% of this crystal's gap in HSE06. The tests and other runs of ours that the methods' notes cite mostly used earlier builds of the programs."], "on r²SCAN": ["Aligned by the mean electrostatic potential, HSE06's valence-band top lies 0.28 eV below r²SCAN's, and its conduction-band bottom 0.06 eV above r²SCAN's, whose gap is 2.06 eV with the supercell's settings. Unless it is said below, a deep level stays put while those edges move, so its depth changes by that edge's shift.", "With r²SCAN, VASP also relaxed the states that are stable or nearly so in a larger supercell, of 96 atoms whose images lie 13.7 Å apart, and corrected them likewise. That changed their energies by 0.00 eV at +1, −0.03 eV at 0 and −0.05 eV at −1. The results include those changes, while the structures are the first cell's. Any other charge takes the change of the nearest one that was repeated. Counting from the valence-band top, the first cell alone gave (+1/−1) at 1.39 eV.", "The level (+1/−1) takes more than one electron at once (negative U), and there the charge 0 lies 0.55 eV higher.", "At a charge of +1, it has 1 P at 1.41 Å. At a charge of −1, it has 2 Al at 1.92 to 1.97 Å.", "H₂ is taken as no richer than at 1000 K and 1 bar, and all else is at 0 K.", "HSE06 often makes so wide a gap too narrow, by a few tenths of an eV or, in the widest, by over 2 eV, so levels may lie further from one edge or both than is given, and one just inside the true gap may be missed. The edges' error also passes into the formation energies of charged states, and of those with a shallow or localised carrier.", "The chemical potentials rest on energies at 0 K in r²SCAN, by our DFT code, of the elements, the host and any competing phases, each relaxed within its symmetry and searched for lower magnetic states in small cells. Those phases were picked from lists of known and predicted crystals by earlier calculations and learned potentials' estimates, so one may have been missed. Unmeasured cells that seem to be only the host with a little of the guest weren't counted."], "on HSE06": ["Our DFT code then relaxed the perfect cell and four of the defect's structures in HSE06, on the same lattice. The perfect cell's atoms moved by up to 0.01 Å, which gained 0.00 eV, and the defect's structures were given the same moves beforehand. The valence-band top and the gap of 2.40 eV are HSE06's by our DFT code for the crystal's own cell, whose atoms were relaxed likewise, but on a k-mesh and with its symmetry kept. That hardly changed the gap.", "At each structure's end our DFT code searched for a lower electronic state, with the net spin free. The atoms were held in that search, so it can miss a state that is lower only once they have moved. For the states that count it found none more than 0.03 eV lower.", "With r²SCAN, VASP also relaxed the states that are stable or nearly so in a larger supercell, of 96 atoms whose images lie 13.7 Å apart, and corrected them likewise. That changed their energies by 0.00 eV at +1, −0.03 eV at 0 and −0.05 eV at −1. HSE06 wasn't run in that cell, and its energies at those charges are given the same changes. Any other charge takes the change of the nearest one that was repeated.", "As the Fermi level rises through the gap, the defect's charge goes from +1 to −1. (+1/−1) lies 1.35 eV above the valence-band top and 1.06 eV below the conduction-band bottom. It takes more than one electron at once (negative U), and there the charge 0 lies 0.63 eV higher.", "Counting from the valence-band top, the study from r²SCAN's energies, in the same gap, has (+1/−1) at 1.37 eV.", "At a charge of +1, it has 1 P at 1.44 Å. At a charge of −1, it has 2 Al at 1.92 to 1.97 Å.", "The defect's own relaxation in HSE06 gained 0.01 eV at +1, 0.01 eV at 0 and 0.01 eV at −1.", "From H₂ gas at 1000 K and 1 bar, whatever else that would form, H⁺ costs 0.81 eV with the Fermi level at the valence-band top.", "HSE06 often makes so wide a gap too narrow, by a few tenths of an eV or, in the widest, by over 2 eV, so levels may lie further from one edge or both than is given, and one just inside the true gap may be missed."], "on DD-RSH-CAM": ["Our DFT code then relaxed the perfect cell and four of the defect's structures in DD-RSH-CAM, on the same lattice. The perfect cell's atoms hardly moved. The valence-band top and the gap of 2.55 eV are DD-RSH-CAM's by our DFT code for the crystal's own cell, whose atoms were relaxed likewise, but on a k-mesh and with its symmetry kept. That hardly changed the gap. DD-RSH-CAM's share of exact exchange falls from 100% at short range to 13% at long range, which is the inverse of the crystal's electronic permittivity, and is half way between at 0.4 Å.", "At each structure's end our DFT code searched for a lower electronic state, with the net spin free. The atoms were held in that search, so it can miss a state that is lower only once they have moved. For the states that count it found none more than 0.03 eV lower.", "With r²SCAN, VASP also relaxed the states that are stable or nearly so in a larger supercell, of 96 atoms whose images lie 13.7 Å apart, and corrected them likewise. That changed their energies by 0.00 eV at +1, −0.03 eV at 0 and −0.05 eV at −1. DD-RSH-CAM wasn't run in that cell, and its energies at those charges are given the same changes. Any other charge takes the change of the nearest one that was repeated.", "As the Fermi level rises through the gap, the defect's charge goes from +1 to −1. (+1/−1) lies 1.44 eV above the valence-band top and 1.11 eV below the conduction-band bottom. It takes more than one electron at once (negative U), and there the charge 0 lies 0.63 eV higher.", "Counting from the valence-band top, the study from r²SCAN's energies, in HSE06's gap of 2.4 eV, has (+1/−1) at 1.37 eV. That puts (+1/−1) 1.03 eV below HSE06's conduction-band bottom.", "At a charge of +1, it has 1 P at 1.43 Å. At a charge of −1, it has 2 Al at 1.90 to 1.95 Å.", "The defect's own relaxation in DD-RSH-CAM gained 0.01 eV at +1, 0.01 eV at 0 and 0.02 eV at −1.", "From H₂ gas at 1000 K and 1 bar, whatever else that would form, H⁺ costs 0.72 eV with the Fermi level at the valence-band top."]}, "run_times": ["HSE06 single point, with a search for lower states, in our DFT code (48 atoms): 159 s on 8 vCPUs (AMD EPYC).", "HSE06 relaxation, with a search for lower states, in our DFT code, 5 runs (48 to 49 atoms): 157 to 399 s each on 8 vCPUs (AMD EPYC, Intel Xeon).", "HSE06 band edges of the host in our DFT code, 2 runs (8 atoms): 9 to 17 s each on 16 vCPUs (AMD EPYC).", "HSE06 relaxation of the host's own cell in our DFT code (8 atoms): 13 s on 8 vCPUs (AMD EPYC).", "DD-RSH-CAM single point, with a search for lower states, in our DFT code (48 atoms): 463 s on 8 vCPUs (Intel Xeon).", "DD-RSH-CAM relaxation, with a search for lower states, in our DFT code, 5 runs (48 to 49 atoms): 145 to 526 s each on 8 vCPUs (AMD EPYC, Intel Xeon).", "DD-RSH-CAM band edges of the host in our DFT code, 2 runs (8 atoms): 11 to 16 s each on 16 vCPUs (AMD EPYC).", "DD-RSH-CAM relaxation of the host's own cell in our DFT code (8 atoms): 36 s on 8 vCPUs (Intel Xeon).", "HSE06 single point of a reference in our DFT code (2 atoms): 5 s on 8 vCPUs (AMD EPYC).", "DD-RSH-CAM single point of a reference in our DFT code (2 atoms): 6 s on 8 vCPUs (AMD EPYC).", "r²SCAN single point, with a search for lower states, in our DFT code, 3 runs (48 to 49 atoms): 28 to 57 s each on 8 vCPUs (AMD EPYC, Intel Xeon).", "r²SCAN single point of a reference in our DFT code (2 atoms): 4 s on 8 vCPUs (AMD EPYC).", "G₀W₀ of the host in our DFT code (8 atoms): 9 s on 16 vCPUs (AMD EPYC).", "G₀W₀ of a doped supercell in our DFT code, 2 runs (49 atoms): 33 to 44 s each on 16 vCPUs (AMD EPYC)."]}